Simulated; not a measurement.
{"formula": "YNi2Si", "space_group": "Pnma", "property": "plasma frequency and Fermi velocity", "method": {"name": "r²SCAN", "program": "The DFT code and BoltzTraP2 26.3.1", "known_error": "In our tests on 28 metals, its plasma frequencies missed the measured ones by 13% in the median and were mostly too high, most of all in the magnets Fe and FeSn, at 1.7 and 2.6 times the measured."}, "notes": ["BoltzTraP2 interpolated the bands from 385 irreducible k-points. The sums over the Fermi surface are at 300 K, without spin–orbit coupling. The plasma frequency is Drude's, unscreened. All electrons are taken to have one mean free path λ, which isn't calculated. Correlations that make electrons heavier are left out."], "caution": "The crystal's structure or ground state is in some doubt; see the notes after the results.", "structure": {"cell": {"a": 7.042, "b": 6.312, "c": 5.413}, "sites": [["Y", "4c", 0.0319, 0.25, 0.1514], ["Ni", "8d", 0.1687, 0.058, 0.5894], ["Si", "4c", 0.3747, 0.25, 0.8484]], "relaxed_in": "r²SCAN", "starting_structure": "a calculated one from the Materials Cloud three-dimensional crystals database, as copied in the data set Massive Atomic Diversity"}, "values": {"plasma_frequency_eV": 2.37, "rms_fermi_velocity_1e5_m_per_s": 2.59, "resistivity_times_mean_free_path_1e-16_ohm_m2": 25.2, "lowest_plasma_frequency_eV": 1.68, "highest_plasma_frequency_eV": 3.13, "resistivity_times_mean_free_path_along_best_axis_1e-16_ohm_m2": 14.9, "resistivity_times_mean_free_path_along_worst_axis_1e-16_ohm_m2": 48.6}, "ground_state": {"method": "r²SCAN", "program": "dft", "energy_above_hull_meV_per_atom": 1, "magnetic_order": "none"}, "notes_on_the_results": {"notes": ["The plasma frequency is 3.13 eV along b, 2.08 along a and 1.68 along c, with a root mean square of 2.37. On their own k-mesh, these sums have 0.48 states per eV and atom at the Fermi level.", "The resistivity times λ is 14.9 × 10⁻¹⁶ Ω m² along b, 31.8 along a and 48.6 along c, with a harmonic mean of 25.2.", "The remaining notes are on the crystal's structure and ground state.", "Learned potentials relaxed some other structures of this formula and put them higher, and DFT didn't calculate them, so one may still be lower."]}, "run_times": {"this_property": ["r²SCAN single point with band energies, 5 runs (16 atoms, 200 k-points): from 11 s (bands at 63 k-points) to 27 s (bands at 320 k-points) on 16 vCPUs (AMD EPYC), summing to 95 s.", "BoltzTraP2, band interpolation and Boltzmann transport, 3 runs (16 atoms): from 3 s (7 bands, 63 irreducible k-points) to 3 s (8 bands, 385 irreducible k-points) on 4 vCPUs (AMD EPYC), summing to 9 s.", "Together these used 26 vCPU-minutes."]}}